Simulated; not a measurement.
{"formula": "K2SrBe2F8", "space_group": "R-3m", "property": "relaxed structure and formation energy", "method": {"name": "r²SCAN", "program": "dft", "known_error": "On oxides and halides in our tests, it missed measured formation enthalpies by 0.07 eV per atom and volumes by 1% on average. Its competing phases and elements may have used any of our builds. Put on one zero, their energies agreed within 0.13 meV per atom in nine of ten, but about one magnetic run in fifty ended in another state."}, "notes": ["A learned potential took the relaxation's first steps, and DFT finished it. No distortion of lower symmetry was looked for, except any that an order of spins or orbitals brings, so the crystal may be unstable against one.", "The hull is built from a list of measured and predicted phases of these elements, in the same method. Most of those were relaxed by a learned potential and then loosely by DFT, which in a few left the potential's cell as it was.", "A label such as F1 counts that element's sites, in the structure's order.", "The formation energy is relative to bcc K, fcc Sr (ferromagnetic in r²SCAN, unlike the real metal; the moments lower that metal by about 8 meV per Sr atom), hcp Be and F₂ molecules.", "Our list of phases has no other structure of this formula, so none was compared.", "The gap of a halide in r²SCAN is typically 25 to 35% too narrow, by our tests."], "values": {"formation_energy_eV_per_atom": -3.602, "energy_above_hull_meV_per_atom": 0, "cohesive_energy_eV_per_atom": 5.0, "band_gap_eV": 8.36, "gap_is_direct": false, "least_direct_gap_eV": 8.44, "density_g_per_cm3": 3.28, "volume_Å3_per_atom": 13.08, "magnetic_order": "none", "dimensions_of_bonding": 3, "is_polar": false, "nearest_neighbours_Å": {"Be–F": 1.54, "Sr–F": 2.52, "K–F": 2.56}, "neighbours": {"K": "10 F (1 at 2.56, 3 at 2.74 and 6 at 2.80 Å)", "Sr": "12 F (6 at 2.52 and 6 at 3.10 Å)", "Be": "4 F (1 at 1.54 and 3 at 1.55 Å) [BeF₄ tetrahedron]", "F1": "1 Be at 1.54 Å, 1 K at 2.56 Å and 3 Sr at 3.10 Å", "F2": "1 Be at 1.55 Å, 1 Sr at 2.52 Å and 3 K (1 at 2.74 and 2 at 2.80 Å)"}, "shortest_distances_of_other_pairs_Å": {"K–Be": 3.35, "Sr–Be": 3.41, "K–K": 3.41, "Be–Be": 3.99}, "lowest_mixture_of_other_formulas": [{"formula": "K2BeF4", "space_group": "Pnma", "share_of_atoms": 0.538, "formation_energy_eV_per_atom": -3.322, "structure_is_from": "the Materials Project"}, {"formula": "SrBeF4", "space_group": "P2_1/c", "share_of_atoms": 0.462, "formation_energy_eV_per_atom": -3.927, "structure_is_by_analogy": true}], "energy_above_that_mixture_meV_per_atom": 0}, "structure": {"cell": {"a": 5.368, "c": 20.433}, "sites": [["K", "6c", 0, 0, 0.2016], ["Sr", "3a", 0, 0, 0], ["Be", "6c", 0, 0, 0.4024], ["F", "6c", 0, 0, 0.327], ["F", "18h", 0.1576, 0.8424, 0.573]], "relaxed_in": "r²SCAN", "before_relaxation": {"source": "a calculated one from the Materials Project", "space_group": "R-3m", "cell": {"a": 5.494, "c": 20.744}, "sites": [["K", "6c", 0, 0, 0.2023], ["Sr", "3a", 0, 0, 0], ["Be", "6c", 0, 0, 0.4014], ["F", "6c", 0, 0, 0.3266], ["F", "18h", 0.1563, 0.8437, 0.5742]]}}, "notes_on_the_results": {"notes": ["Through its 12 F, Sr shares edges with 6 Sr and 6 Be. Through its 4 F, Be shares edges with 3 Sr. That count leaves out K.", "The relaxed crystal is itself among the listed phases, one from the Materials Project, and the Materials Project or the COD lists a sample in its space group.", "No moments survive from a start with parallel spins.", "The band gap is indirect, from the zone-boundary point k = (0, 0, 1.5) to Γ. The least direct gap lies at Γ. Here k is in the reciprocal axes of the conventional cell."]}, "run_times": {"relaxation_and_ground_state": ["r²SCAN single point, 2 runs (13 atoms): 6 s (108 k-points, spin-polarised) and 9 s (245 k-points) on 4 vCPUs.", "r²SCAN relaxation (13 atoms, 108 k-points, 5 steps): 10 s on 4 vCPUs (AMD EPYC).", "r²SCAN single point with band energies, 2 runs (13 atoms, 108 k-points): 8 s (bands at 17 k-points) and 10 s (bands at 51 k-points) on 4 vCPUs (AMD EPYC).", "Together these used 2.9 vCPU-minutes."]}}